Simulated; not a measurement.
{"formula": "La3MoO6", "space_group": "R-3", "property": "Bader charges", "method": {"name": "r²SCAN+U (U = 2.7 eV on Mo), with Bader's analysis of the density", "program": "our DFT code", "known_error": "In our tests on over 100 crystals, our DFT code's and VASP's mean charges of an element differed by 0.01 e in the median, and by about 0.3 e at most, in perchlorates, where our DFT code's match a calculation with all the electrons."}, "notes": ["A Bader charge is not an oxidation state: in a salt it's usually smaller, and in an alloy it also counts how the atoms share the space.", "Our own script averages the atoms' charges, and gives any maximum of the density on a bond between two like atoms of a non-metal or metalloid to those atoms.", "The remaining notes are on the crystal's structure and ground state.", "The gap in r²SCAN+U may be too narrow, but a U on Mo or W can also open a gap in a crystal that is really a metal.", "r²SCAN+U can choose the wrong magnetic order, or give one to a crystal that really has none."], "caution": "The crystal's structure or ground state is in some doubt; see the notes after the results.", "structure": {"cell": {"a": 10.1, "c": 11.221}, "sites": [["La", "18f", 0.0417, 0.2668, 0.2], ["Mo", "3a", 0, 0, 0], ["Mo", "3b", 0, 0, 0.5], ["O", "18f", 0.0279, 0.1851, 0.888], ["O", "18f", 0.0325, 0.2049, 0.405]], "relaxed_in": "r²SCAN+U (U = 2.7 eV on Mo)", "starting_structure": "a calculated one from the Alexandria database"}, "values": {"mean_charges_e": {"La": 2.11, "Mo": 1.92, "O": -1.37}, "mean_basin_volumes_Å3": {"La": 19.5, "Mo": 13.3, "O": 15.5}}, "ground_state": {"method": "r²SCAN+U", "program": "our DFT code", "energy_above_hull_meV_per_atom": 45, "magnetic_order": "antiferromagnetic", "kind_of_order_is_decided_in_this_method": false}, "notes_on_the_results": {"notes": ["The remaining notes are on the crystal's structure and ground state.", "The magnetic order is undecided, since the lowest states are too close to rank with confidence."]}, "run_times": {"this_property": ["Our DFT code, r²SCAN+U single point with Bader charges (40 atoms, 64 k-points, spin-polarised): 2.8 min on 16 vCPUs (AMD EPYC)."]}}